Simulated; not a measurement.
{"formula": "RbY(SeO3)Cl2", "space_group": "P-1", "property": "orbital make-up of the electronic states", "method": {"name": "r²SCAN, with Löwdin's projections of the states", "program": "our DFT code", "known_error": "In our tests on 61 crystals, our DFT code and VASP agreed within 0.05 eV on a centre and 1 point on a share nine times in ten, but another choice of orbitals often changes a share by 10 to 60% of itself, and typically moves a centre by 0.1 eV, or by 0.3 for an early metal's d and 0.7 for a metal's p."}, "notes": ["Our DFT code projects the states on free atoms' orbitals, made orthogonal by Löwdin's method, and our own script averages over energy, so counts and shares are approximate.", "A shell's centre is the mean energy of the middle 80% of its filled states, over all its element's atoms, and its marks are the means around their 10% and 90% points. Its count includes its share of the bonds, so a formally empty shell has one too.", "What a shell has below the lowest energy that is counted, as in the 2s bands of N, O and F, is left out, so its count can be short.", "Energies are from the valence-band top, and states are counted down to −12 eV, or −17 for Rb 4p. A shell may have gaps between its marks, so its centre is a mean and needn't be a level. Weight in a distant band can pull a mark far out, and the centre too.", "The shares of the highest filled and the lowest empty state are means over any states that are degenerate with them. Those within 0.3 eV can differ, since a flatter band nearby can outweigh that state.", "The rest of the states lies in shells that aren't named, such as most elements' outer s, or in no orbital, as between the atoms. Most metals' empty p shells aren't projected on, so their neighbours' counts and shares take in part of that weight.", "The d shell of Y is wide enough to take in part of the neighbours' states, so its weight in the filled states can be too high.", "These states are calculated without spin–orbit coupling, which would split Rb 4p and Se 4p.", "The remaining notes are on the crystal's structure and ground state.", "The gap in r²SCAN is typically 20 to 30% too narrow, by our tests."], "structure": {"cell": {"a": 6.585, "b": 6.991, "c": 8.833, "alpha": 80.98, "beta": 74.71, "gamma": 88.88}, "sites": [["Rb", "2i", 0.2349, 0.2188, 0.3847], ["Y", "2i", 0.1399, 0.7529, 0.9804], ["Se", "2i", 0.3689, 0.2601, 0.9117], ["Cl", "2i", 0.1048, 0.6875, 0.2889], ["Cl", "2i", 0.2438, 0.8293, 0.6654], ["O", "2i", 0.1829, 0.0765, 0.985], ["O", "2i", 0.1858, 0.4301, 0.9708], ["O", "2i", 0.4969, 0.7592, 0.9499]], "relaxed_in": "r²SCAN", "starting_structure": "a calculated one from the Materials Cloud three-dimensional crystals database, as copied in the data set Massive Atomic Diversity"}, "values": {"filled_shells": {"Rb 4p": {"electrons_per_atom": 6.0, "centre_eV": -8.42, "lower_mark_eV": -8.5, "upper_mark_eV": -8.4}, "Y 4d": {"electrons_per_atom": 1.2, "centre_eV": -2.31, "lower_mark_eV": -5.8, "upper_mark_eV": -0.7}, "Se 4p": {"electrons_per_atom": 2.1, "centre_eV": -4.59, "lower_mark_eV": -5.9, "upper_mark_eV": -0.9}, "Cl 3p": {"electrons_per_atom": 5.6, "centre_eV": -0.64, "lower_mark_eV": -1.5, "upper_mark_eV": -0.2}, "O 2p": {"electrons_per_atom": 4.9, "centre_eV": -2.44, "lower_mark_eV": -5.7, "upper_mark_eV": -0.6}}, "shares_within_0.3_eV_of_the_valence_band_top_percent": {"Cl 3p": 76, "O 2p": 17, "Se 4p": 3, "Y 4d": 1, "the rest": 4}, "shares_within_0.3_eV_of_the_conduction_band_bottom_percent": {"Se 4p": 51, "O 2p": 20, "Y 4d": 9, "the rest": 19}, "shares_of_the_highest_filled_state_percent": {"Cl 3p": 73, "O 2p": 19, "Se 4p": 4, "the rest": 4}, "shares_of_the_lowest_empty_state_percent": {"Se 4p": 55, "O 2p": 22, "Y 4d": 4, "the rest": 18}}, "ground_state": {"method": "r²SCAN", "program": "our DFT code", "energy_above_hull_meV_per_atom": 0, "magnetic_order": "none"}, "notes_on_the_results": {"notes": ["The highest energy at which Rb 4p holds most of the states is −8.31 eV, and the next band begins 2.55 eV above that."]}, "run_times": {"this_property": ["Our DFT code, r²SCAN single point with density of states (16 atoms, 48 k-points, 504-point k-mesh for the density of states): 80 s on 16 vCPUs (AMD EPYC)."]}}